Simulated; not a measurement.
{"formula": "ZrZn2", "space_group": "Fd-3m", "property": "shifts of the vibrations at Γ with pressure", "method": {"name": "harmonic modes at Γ, from force constants by displacements in r²SCAN, in cells with 2% less and more volume, with the shape and atoms relaxed, in the same magnetic order", "program": "Our DFT code, with our own scripts for the modes and their slopes", "known_error": "In our only test on a metal, Sb, the slope was nearly twice the measured one, while in 14 insulators without moments, half of 62 measured slopes, all under 10 cm⁻¹ per GPa, were met within 0.4."}, "notes": ["A Grüneisen parameter is −d ln ν/d ln V, and a slope is that times the frequency over the bulk modulus, both at zero pressure and 0 K.", "In our tests, two codes' Grüneisen parameters differed by up to 0.15 for lines above 170 cm⁻¹, and mostly by up to 0.4 for those from 90 to 150, and none under 90 was compared. For a line near 90 cm⁻¹ that pressure softens fast, they were −5.9 and −4.4.", "In our tests on 20 non-magnetic metals in r²SCAN, 1.5 times the k-points along each axis changed the highest line's Grüneisen parameter by 3% or less in 18, and by 10 and 14% in the other two.", "The k-points can move a metal's low modes far: in our tests a denser mesh raised one by half in one metal, and made a large imaginary one real in another.", "The remaining notes are on the crystal's structure and ground state.", "r²SCAN can give a metal moments that are too large, or that the real one lacks, and can choose the wrong order."], "caution": "Some of these results are doubtful; see the notes after them.", "structure": {"origin_choice": 2, "cell": {"a": 7.354}, "sites": [["Zr", "8a", 0.125, 0.125, 0.125], ["Zn", "16d", 0.5, 0.5, 0.5]], "relaxed_in": "r²SCAN", "starting_structure": "a measured one from the Crystallography Open Database"}, "values": {"highest_mode_slope_cm-1_per_GPa": 4.3, "highest_mode_gruneisen_parameter": 1.84, "least_gruneisen_parameter_of_modes_from_50_cm-1": 1.6, "modes": [{"frequency_cm-1": 116, "symmetry": "T2u", "allowed_in": "neither Raman nor infrared", "gruneisen_parameter": 1.6, "slope_cm-1_per_GPa": 1.7, "kinetic_energy_and_motion": "Zn 100%"}, {"frequency_cm-1": 155, "symmetry": "T1u", "allowed_in": "infrared", "gruneisen_parameter": 1.6, "slope_cm-1_per_GPa": 2.2, "kinetic_energy_and_motion": "Zn 51%, Zr 49%"}, {"frequency_cm-1": 158, "symmetry": "T2g", "allowed_in": "Raman", "gruneisen_parameter": 1.8, "slope_cm-1_per_GPa": 2.5, "kinetic_energy_and_motion": "Zr 100%"}, {"frequency_cm-1": 164, "symmetry": "Eu", "allowed_in": "neither Raman nor infrared", "gruneisen_parameter": 2.0, "slope_cm-1_per_GPa": 3.0, "kinetic_energy_and_motion": "Zn 100%"}, {"frequency_cm-1": 202, "symmetry": "T1u", "allowed_in": "infrared", "gruneisen_parameter": 2.0, "slope_cm-1_per_GPa": 3.6, "kinetic_energy_and_motion": "Zn 90%"}, {"frequency_cm-1": 264, "symmetry": "A2u", "allowed_in": "neither Raman nor infrared", "gruneisen_parameter": 1.84, "slope_cm-1_per_GPa": 4.3, "kinetic_energy_and_motion": "Zn 100%"}], "bulk_modulus_GPa": 113}, "ground_state": {"method": "r²SCAN", "program": "our DFT code", "energy_above_hull_meV_per_atom": 0, "magnetic_order": "ferromagnetic"}, "notes_on_the_results": {"notes": ["If it's really a metal, free electrons largely hide the infrared lines.", "A separate calculation of its harmonic spectrum, by frozen waves, found no imaginary mode at its own wavevectors.", "The remaining notes are on the crystal's structure and ground state.", "Only estimates put some other structures of this formula higher, so one may still be lower. They rest partly on stored DFT results in our DFT code's r²SCAN and VASP's r²SCAN, shifted by a fit to the scale of our DFT code's r²SCAN, and partly on a structure that a learned potential relaxed, and DFT didn't."]}, "run_times": {"this_property": ["Our DFT code, r²SCAN relaxation in a fixed cell, 3 runs (6 atoms, 1,024 k-points, spin-polarised, 1 step): 5 to 10 s each on 16 vCPUs (AMD EPYC), summing to 23 s.", "Our DFT code, r²SCAN finite-difference Γ-point phonons with their ground state, 3 runs (6 atoms, 1,024 k-points, spin-polarised): 91 s to 1.7 min each on 16 vCPUs (Intel Xeon), summing to 4.8 min.", "Together these used 82 vCPU-minutes."]}}